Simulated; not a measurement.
{"formula": "LaAlO3", "space_group": "R-3c", "property": "the elastic constants, and the bulk, shear and Young's moduli, in HSE06", "method": {"name": "small strains in HSE06, starting from the crystal as relaxed in HSE06", "program": "dft", "run_in": "HSE06", "as_run": ["The DFT code strained the relaxed crystal in HSE06. Its stresses are corrected for a coarse k-mesh by runs of r²SCAN."], "in_general": "The crystal is relaxed in HSE06, with D3 dispersion if its ground state is in HSE06+D3 or has layers, chains or molecules, and strained slightly along each independent direction, in its magnetic order. Each cell's atoms are relaxed on a coarse k-mesh, and r²SCAN's change of stress on a fine one corrects for that, except in magnetic, correlated or nearly gapless insulators. The moduli are Hill's means at 0 K. The DFT code relaxes the crystal and each strained cell's atoms, and gives the stresses. Our own scripts combine them and fit the constants."}, "notes": ["The DFT code strained the relaxed crystal in HSE06. Its stresses are corrected for a coarse k-mesh by runs of r²SCAN."], "values": {"bulk_modulus_in_HSE06_in_GPa": 200, "shear_modulus_in_HSE06_in_GPa": 107, "Young's_modulus_in_HSE06_in_GPa": 272}, "structure": {"cell": {"a": 5.36, "c": 13.069}, "sites": [["La", "6a", 0, 0, 0.25], ["Al", "6b", 0, 0, 0], ["O", "18e", 0.4648, 0, 0.25]], "relaxed_in": "HSE06", "starting_structure": "a measured one from the Crystallography Open Database"}, "notes_on_the_results": {"notes": ["Elastic constants in GPa (atoms relaxed under strains of about 1%, x along a and y in the plane of a and b): C₁₁ = 350, C₁₂ = 143, C₁₃ = 104, C₃₃ = 399, C₄₄ = 123, C₁₄ = 54.2.", "A polycrystal, by Hill's mean: bulk modulus 200 GPa, shear modulus 107 GPa, Young's modulus 272 GPa, Poisson's ratio 0.27.", "Held at HSE06's lattice and not its own, and with its atoms relaxed, r²SCAN gives a bulk modulus of 206 GPa and a shear modulus of 115 GPa."]}, "run_times": {"this_calculation": ["r²SCAN relaxation in a fixed cell for the elastic constants (10 atoms, 6×6×6 k-mesh, 3 steps): 8 s on 4 vCPUs (AMD EPYC).", "r²SCAN relaxation in a fixed cell for the elastic constants, 4 runs (10 atoms, 6×6×6 k-mesh): from 14 s (6 steps) to 30 s (8 steps) on 16 vCPUs, summing to 90 s.", "HSE06 relaxation in a fixed cell for the elastic constants, 4 runs (10 atoms, 3×3×3 k-mesh): from 7 s (5 steps) to 13 s (6 steps) on 16 vCPUs (AMD EPYC), summing to 38 s.", "r²SCAN single point for the elastic constants, 8 runs (10 atoms): from 3 s (3×3×3 k-mesh) to 12 s (6×6×6 k-mesh) on 4 vCPUs, summing to 42 s.", "Together these used 37 vCPU-minutes."]}}